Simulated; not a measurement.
{"formula": "EuInCl3", "space_group": "Cmcm", "property": "effective masses", "method": {"name": "r²SCAN+rVV10 without spin–orbit coupling or phonons, as the bare bands' conductivity masses, averaged over each edge's carriers at 300 K", "program": "The DFT code and BoltzTraP2 26.3.1", "known_error": "We have no test on magnets or on bands as narrow as its holes', whose masses depend strongly on the functional, and whose real carriers often hop as small polarons."}, "notes": ["A carrier's mass is the harmonic mean over directions.", "The distance to the next band is the least at one k-point, among the states within 0.1 eV of the edge.", "A density-of-states mass is that of one band with both spins which would hold as many carriers.", "Spin–orbit coupling on its heavy atoms can change the masses markedly.", "The moments are held in their order, which a real crystal may have lost at 300 K. Another order, even of nearly the same energy, can halve or double a heavy mass.", "Values are capped at 50 mₑ. A heavier mass is only rough, and the interpolation's noise can make it far too light.", "r²SCAN+rVV10 puts europium's filled 4f states too high, so the holes here may be theirs where a real crystal's aren't.", "Coordinates of k are in the reciprocal axes of the conventional cell.", "The remaining notes are on the crystal's structure and ground state.", "r²SCAN can make the volume of a compound of divalent Eu 5% too small.", "r²SCAN puts europium's filled 4f states too high, so the real gap may be much wider than r²SCAN's.", "r²SCAN+rVV10 can choose the wrong magnetic order, or give one to a crystal that really has none."], "caution": "Some of these results are doubtful; see the notes after them.", "values": {"electron_mass_mₑ": 0.49, "electron_masses_by_direction_mₑ": {"along b": 0.43, "along a": 0.48, "along c": 0.61}, "electron_density_of_states_mass_mₑ": 0.3, "effective_density_of_conduction_states_at_300_K_per_cm3": 4.2e+18, "conduction_bottom_at": "zone-boundary point k = (0, 1, 0)", "distance_to_the_next_conduction_band_of_its_spin_eV": 0.8, "distance_to_the_conduction_bottom_of_the_other_spin_eV": 0.17, "hole_mass_mₑ": 26, "hole_masses_by_direction_mₑ": {"along a": 15, "along c": 21, "along b": "over 50"}, "hole_density_of_states_mass_mₑ": 22, "effective_density_of_valence_states_at_300_K_per_cm3": 2.6e+21, "valence_top_at": "Γ", "distance_to_the_next_valence_band_of_its_spin_eV": 0.0, "distance_to_the_valence_top_of_the_other_spin_eV": 2.85}, "structure": {"cell": {"a": 4.254, "b": 13.158, "c": 10.542}, "sites": [["Eu", "4a", 0, 0, 0], ["In", "4c", 0, 0.2536, 0.25], ["Cl", "4c", 0, 0.9213, 0.25], ["Cl", "8f", 0, 0.3604, 0.5469]], "relaxed_in": "r²SCAN+rVV10", "starting_structure": "a calculated one from the Open Quantum Materials Database"}, "ground_state": {"method": "r²SCAN+rVV10", "program": "dft", "energy_above_hull_meV_per_atom": 84, "magnetic_order": "ferromagnetic", "kind_of_order_is_decided_in_this_method": false}, "notes_on_the_results": {"notes": ["The valence band comes within 0.02 eV of its top at the zone-boundary point k = (0, 1, 0) too.", "Holes, whose edge lies at Γ: 15.1 mₑ along a, 21.3 along c and 860 along b, with a harmonic mean of 26.2. Their band comes within 0.02 eV of that edge at the zone-boundary point k = (0, 1, 0), where the gap counts as direct. Their density-of-states mass, that of one band with both spins which would hold as many carriers as all their valleys do, is 22.1 mₑ. At the edge's own wavevector, the next band of its spin lies 0.01 eV lower. Among the states within 0.1 eV of the edge, that vertical distance falls to zero. The other spin's edge lies about 2.85 eV lower.", "The gap of these bands, 0.36 eV, is well under HSE06's, 2.32, so their edges may be other states than the real ones, or have other shapes.", "The remaining notes are on the crystal's structure and ground state.", "The magnetic order is undecided, since the lowest states are too close to rank with confidence.", "The gap depends on the order: in r²SCAN+rVV10 and on the same k-points, another state, with opposed spins and no net moment, has a gap that is 0.08 eV wider."]}, "run_times": {"this_property": ["r²SCAN+rVV10 single point with band energies, 6 runs (10 atoms, 160 k-points, spin-polarised): from 12 s (bands at 4 k-points) to 34 s (bands at 320 k-points) on 16 vCPUs, summing to 2.1 min.", "BoltzTraP2, band interpolation and Boltzmann transport (10 atoms, 17 bands, 268 irreducible k-points): 18 s on 4 vCPUs (Intel Xeon).", "Together these used 35 vCPU-minutes."]}}